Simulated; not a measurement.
{"formula": "BaMgF4", "space_group": "Cmc2_1", "property": "point defect", "of": {"defect": "Ho on Ba's site"}, "method": {"name": "r²SCAN supercell at one k-point, searched from several starting structures in PBEsol, corrected for its size, and set against HSE06's band edges, with the 4f electrons of Ho held in the core, as many as Ho³⁺ has", "program": "VASP 6.6.1, with our DFT code for the band edges and the permittivity, and pydefect 0.10.1 for the correction", "known_error": "This sort of defect wasn't checked systematically, but donors' levels deeper than 0.1 eV were 0.4 eV from measured ones on average, and anion vacancies' 0.6 eV; any level at which the 4f shell of Ho gains or loses an electron is missing, and so is any charge that needs one; formation energies were 0.5 eV off for Schottky and Frenkel pairs, nearly all in halides, and a like calculation of neutral oxygen vacancies was 0.8 eV off."}, "notes": ["Charges from +1 to −1 were calculated, in a supercell of 48 atoms whose images lie 9.5 Å apart. There, at one mean-value k-point, away from Γ, VASP relaxed ten defect structures with PBEsol, and then, with r²SCAN, the best at each charge that the defect held. A relaxation stops, often at its first step in the second functional, once it is predicted to gain under 4 meV more in the first or 8 meV in the second, and that gain is counted. One that runs out of steps may have up to 50 meV left. The size correction (after Kumagai and Oba) uses a static permittivity of 8.0 to 15.4 by axis.", "Only the nearest neighbours are listed, so longer bonds may be left out.", "The remaining notes are on the crystal's structure and ground state.", "The gap of a halide in r²SCAN is typically 25 to 35% too narrow, by our tests."], "caution": "Some of these results are doubtful; see the notes after them.", "structure": {"cell": {"a": 4.124, "b": 14.477, "c": 5.819}, "sites": [["Ba", "4a", 0, 0.148, 0], ["Mg", "4a", 0, 0.4141, 0.0366], ["F", "4a", 0, 0.079, 0.5453], ["F", "4a", 0, 0.3039, 0.2337], ["F", "4a", 0, 0.333, 0.772], ["F", "4a", 0, 0.4753, 0.3462]], "relaxed_in": "r²SCAN", "starting_structure": "a measured one from the Crystallography Open Database"}, "values": {"stable_charges": null, "transition_levels": null, "formation_energy_with_fermi_level_at_valence_band_top_eV": null, "formation_energy_with_fermi_level_in_mid_gap_eV": null}, "ground_state": {"method": "r²SCAN", "program": "our DFT code", "energy_above_hull_meV_per_atom": 4, "magnetic_order": "none"}, "notes_on_the_results": {"notes": ["The band edges are HSE06's, by our DFT code, 9.3 eV apart. Aligned by the mean electrostatic potential, HSE06's valence-band top lies 1.07 eV below r²SCAN's, and its conduction-band bottom 0.29 eV above r²SCAN's, whose gap is 7.95 eV with the supercell's settings. Unless it is said below, a deep level stays put while those edges move, so its depth changes by that edge's shift.", "The defect's levels aren't settled, since at a charge of −1 the whole cell rearranged. Started from the same rearrangement, the perfect supercell gains nothing that matters in PBEsol, so the rearrangement is the defect's own, and reaches too far for this cell.", "The study goes on without counting those runs of the defect, so none of the numbers below is settled. That leaves no calculated state at a charge of −1, though one there may be stable. It may lie far lower, so any formation energy below may be far too high, and any charge beyond those that were calculated is a guess. As the Fermi level rises through the gap, the defect's charge goes from +1 to 0. (+1/0) lies 8.31 eV above the valence-band top and 1.01 eV below the conduction-band bottom. A missing state could only deepen the donor level.", "At a charge of +1, it has 7 F at 2.22 to 2.44 Å, where Ba had 9 F at 2.61 to 2.99 Å (of which 2 F are now 3.52 Å away), and lies 0.6 Å off the site. At a charge of 0, with one unpaired electron and 74% of the atoms' spin on one Ho, it has 6 F at 2.23 to 2.40 Å, where Ba had 9 F at 2.61 to 2.99 Å (of which 3 F are now 3.36 to 3.75 Å away), and lies 0.6 Å off the site.", "Formation energy, not settled: −1.47 eV with the Fermi level in mid-gap (−6.13 eV at the valence-band top and 2.18 eV at the conduction-band bottom), under the conditions of growth that favour the defect most, with chemical potentials, counted from the elements at 0 K, of −1.12 eV for Ho and −0.98 eV for Ba, in equilibrium with elemental Mg, solid BaF₂ from the Materials Project, solid Ba₂Mg₃F₁₀ from the Materials Project and solid Ba₄Ho₃F₁₇ (structure by analogy). Where the energy is below zero, the defect would form until it had moved the Fermi level. These energies put the crystal 4 meV per atom above its competing phases of other formulas, which is within the functional's error, so it is taken as level with them, which narrows the chemical potentials' range or fixes them.", "At a charge of 0 the defect can capture a hole from the valence-band top, which frees 8.31 eV. Its luminescence isn't settled, since its levels aren't, so these numbers are only for information. The atoms then move, by 5.9 amu^½ Å in mass-weighted distance, and give 1.70 eV to phonons, so the emission peaks at 6.61 eV. Of that relaxation, 0.81 eV is the correction for the cell's size, mostly for the ions' polarisation beyond it. The motion and its forces are only those within the cell. By the forces that set off that motion, the phonons' mean energy is 40 meV, and so the Huang–Rhys factor is 43. That makes the band 0.61 eV wide at half its height in the cold, and 0.76 eV at 300 K. The two states' parabolas cross 6.4 eV up, which is the classical barrier to capture without light. Any error in HSE06's gap passes into these energies.", "At a charge of −1 at least one starting structure didn't settle, or rearranged the whole cell, and is left out. The 4f electrons of Ho are held in the core, so any band edge, level or trapping that they would bring is left out.", "These further numbers aren't settled. A state at a charge of −1 isn't counted, since the whole cell rearranged. If it is counted, then by r²SCAN's own states, at +1, 0 and −1, (0/−1) lies 0.81 eV below the conduction-band bottom."]}, "run_times": {"this_property": ["Our DFT code, r²SCAN single point (12 atoms, 48 k-points): 9 s on 4 vCPUs (AMD EPYC).", "Our DFT code, HSE06 single point with band energies (12 atoms, 36 k-points, bands at 3 k-points): 46 s on 16 vCPUs (AMD EPYC).", "Our DFT code, r²SCAN single point with band energies (12 atoms, 135 k-points, bands at 4 k-points): 18 s on 4 vCPUs (AMD EPYC).", "Our DFT code, r²SCAN DFPT Γ-point phonons, permittivity and Born charges with their ground state (12 atoms, 48 k-points, further k-points of its own for the field's response): 18 s on 16 vCPUs (AMD EPYC).", "pydefect, finite-size charge corrections, 12 runs: 2 to 3 s each on 4 vCPUs (AMD EPYC), summing to 27 s.", "Its runs, timed or not, include those on the perfect crystal, and any on an element, but not those behind its hull of competing phases."]}}